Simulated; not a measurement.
{"property": "hyperfine couplings of a paramagnetic defect, as ESR and ENDOR would see them", "host": "silicon", "formula": "Si", "defect": "Ge on a site of Si next to an interstitial C", "symbol": "Ge_Si–C_i", "charge": -1, "spin_S": "1/2", "method": "Every coupling is calculated by DFT, and not measured, in the plane-wave PAW program VASP 6.6.1 (a patched build), with the tensors as in Szász, Hornos, Marsman and Gali (Phys. Rev. B 88, 075202). Each is under its method's name: the screened hybrid HSE06; DD-PBE0, an unscreened hybrid with a share of 1/ε∞ = 0.089 of exact exchange (with ε∞ from HSE06 in our DFT code); the meta-GGA r²SCAN; or the GGA PBEsol. With less exact exchange a trapped carrier tends to spread further. The cell has 216 sites, on r²SCAN's lattice from our DFT code, with the Γ point alone, a cutoff of 400 eV and the PAW files C, Ge_GW and Si_GW. The starting structure and the spin came from an earlier search over sites, shapes and spins, in r²SCAN and HSE06 in our DFT code. HSE06 relaxed it at that spin, aiming at forces under 0.05 eV/Å. Each method was then made self-consistent at that one structure and spin, from HSE06's orbitals. To show the one k-point's error, which is probably smaller in the hybrids, PBEsol was also run on a 2×2×2 Monkhorst–Pack mesh. The contact term includes VASP's perturbative term for the core's polarisation at C, which VASP finds with a GGA's potential in every method. It leaves out the frozen core's polarisation at Ge and Si. No quadrupole coupling is given for Ge, as the field gradient there depends too much on the PAW file or on spin–orbit coupling. The calculation is scalar-relativistic, with no spin–orbit coupling, and so has no g shift and no orbital term. It has no vibrations either. Nuclear spins, moments and abundances are from EasySpin's table, after Stone (IAEA INDC(NDS)-0658 and 0650).", "lab_check": "For nuclei other than transition-metal guests' own, the method passed its check against 73 measured couplings of 45 centres: HSE06's median error in a coupling's size was 7%, with 65 within 30%. DD-PBE0's was 7%, r²SCAN's 10% and PBEsol's 19%. HSE06's median error in 16 measured quadrupole couplings' sizes was 8%, and 58 of 71 centres had the point group of their source's model. Signs weren't checked, and many of the measured values were read from abstracts or from others' tables. Another 8 measured centres have no finished calculation.", "known_error": "In tests in HSE06 on a few centres, the largest coupling of the atom with the most spin changed by up to 7% in a cell twice as large (5 centres, in SiC, AlN, Si₃N₄ and HfO₂), by up to 3% with a higher cutoff and finer grids (9 centres), and by under 1% when relaxed further (10). In the first two of those tests, weaker couplings changed by up to 11% and 6%. All of those were at the Γ point. For five more centres in smaller cells of InGaZnO₄, In₂O₃ and ZnO, three of them at a mean-value point, the higher cutoff and finer grids changed none by over 4%. In narrower gaps the spin reaches further, and the errors are larger: for Se⁺ in Si, in PBEsol, 512 sites on a mesh changed the nearest Si's coupling by about 20%, and a weaker one by over a factor of two. Each PAW file was tested on a few small radicals or free ions, against all-electron X2C in PySCF in the same functional, with the coupling's operator by our own code. Each isotope below has VASP's error in a for the worst test with s-like spin, and for the worst with pure p or d spin, whose a comes from polarisation alone, where there was such a test. Those errors are percentages of the all-electron HSE06 value, and a positive one lies on the side away from zero. With p or d spin, much of r²SCAN's and PBEsol's difference from HSE06 in a is this error in the core's treatment, so b and the atoms' spins compare the functionals more fairly. The field gradients weren't tested in that way. Quadrupole couplings of B, Zn, Ga, Ge and In may be somewhat off. Searching 61 defects again, with three times the random moves, found a lower state at 7 of their 183 stable charges (4%).", "definitions": "Couplings are for H = S·A·I, with the state's whole spin S, and include the sign of the isotope's magnetic moment. The isotropic part a is the contact term. The axial part b is half of the dipolar principal value of largest size, so an axial tensor has a + 2b along its axis and a − b across it. At g = 2, 28.0 MHz splits a line by 1 mT. Vzz is the electric field gradient's principal value of largest size, and η is |Vxx − Vyy|/|Vzz|. In the methods other than HSE06, b and Vzz are from the principal values whose axes lie nearest to HSE06's. An atom's spin is the net spin, in electrons, of all the space that is nearer to it than to any other atom, so a vacancy's is shared among its neighbours. The parts by angular momentum are those within its PAW sphere, which misses much of a diffuse orbital and can take in some of a neighbour's. Places are in Å from the defect's middle. They and the axes are in the Cartesian frame of the primitive cell below. A small v is a vacancy.", "structure_in_HSE06": {"in_words": "One C lies between the sites, with 3 Si at 1.76 to 1.80 Å. One Ge lies on a 4-fold site of Si, with 4 Si at 2.41 to 2.47 Å. Those two atoms are 3.78 Å apart.", "atoms_as_element_x_y_z_spin": ["C -1.29 1.28 -0.51 0.01", "Ge 1.29 -1.29 0.51 0.00", "Si -1.47 1.48 1.23 0.39", "Si -0.07 0.08 -1.04 0.02", "Si -2.50 2.50 -1.07 0.02", "Si 2.79 -0.05 1.93 0.00", "Si 0.05 -2.79 1.93 0.00", "Si 2.75 -2.74 -0.81 0.00", "Si -4.05 1.26 -2.27 0.01", "Si -1.29 -1.49 -2.26 0.01", "Si -1.26 4.06 -2.27 0.01", "Si 1.49 1.29 -2.25 0.01"]}, "spin_on_all_atoms_by_element": {"HSE06": {"C": 0.01, "Ge": 0.0, "Si": 0.98}, "DD-PBE0": {"C": 0.01, "Ge": 0.0, "Si": 0.98}, "r²SCAN": {"C": 0.02, "Ge": 0.0, "Si": 0.98}, "PBEsol": {"C": 0.01, "Ge": 0.0, "Si": 0.99}, "PBEsol on the mesh": {"C": 0.02, "Ge": 0.0, "Si": 0.98}}, "isotopes": {"¹³C": {"I": "1/2", "γ/2π_MHz/T": 10.708, "natural_abundance_percent": 1.07, "tests_on_radicals": {"with s-like spin": {"all_electron_a_in_HSE06_MHz": 288, "VASP's_error_percent": {"HSE06": 1, "r²SCAN": 9, "PBEsol": 5}}, "with pure p spin": {"all_electron_a_in_HSE06_MHz": 83.2, "VASP's_error_percent": {"HSE06": 5, "r²SCAN": 40, "PBEsol": 19}}, "VASP's_error_in_b_in_HSE06_percent": 3}}, "⁷³Ge": {"I": "9/2", "γ/2π_MHz/T": -1.49, "Q_barn": -0.19, "natural_abundance_percent": 7.73, "tests_on_radicals": {"with s-like spin": {"all_electron_a_in_HSE06_MHz": -209, "VASP's_error_percent": {"HSE06": 1, "r²SCAN": -2, "PBEsol": 1}}, "with pure p spin": {"all_electron_a_in_HSE06_MHz": -60.2, "VASP's_error_percent": {"HSE06": -3, "r²SCAN": -14, "PBEsol": 0}}, "VASP's_error_in_b_in_HSE06_percent": 1}}, "²⁹Si": {"I": "1/2", "γ/2π_MHz/T": -8.465, "natural_abundance_percent": 4.6832, "tests_on_radicals": {"with s-like spin": {"all_electron_a_in_HSE06_MHz": -416, "VASP's_error_percent": {"HSE06": 1, "r²SCAN": -5, "PBEsol": 2}}, "with pure p spin": {"all_electron_a_in_HSE06_MHz": -145, "VASP's_error_percent": {"HSE06": 3, "r²SCAN": -15, "PBEsol": 8}}, "VASP's_error_in_b_in_HSE06_percent": -1}}}, "about_the_shells": "No symmetry was imposed on the runs. The approximate point group has those of the crystal's operations that keep the nearby atoms within 0.07 Å (0.2 Å in a flexible network, if its bonds match), and the main spins and their couplings within 15%, in HSE06 or on a mesh if one was run. Spins and tensors are averaged over it, since the supercell and its k-point often have less symmetry than the defect. Where they split like nuclei by more than that, the group found is too low. A shell is the nuclei of one element that lie about as far from the defect's middle and whose principal values match within about 5% of the largest, by symmetry or by chance. Its values are their mean, and its place, neighbours and axis are those of one of them. Only the defect's own atoms, those with the most spin and the most strongly coupled are given, and none that lies nearly as close to the defect's image in the next cell. The values are for one frozen structure, whose spin can be gathered on fewer atoms than ESR finds. A real centre that hops or tunnels between like distortions shows their average, and one on another of the host's sites may differ.", "approximate_point_group": "Cs", "shells": [{"nucleus": "¹³C", "count": 1, "role": "the defect's own", "caution": "Some of these results are doubtful; see the notes after them.", "place_Å": "-1.29 1.29 -0.51", "from_the_nearest_atom_with_the_most_spin_Å": 1.76, "neighbours": "3 Si at 1.76 to 1.80 Å", "spin_on_each_atom": {"HSE06": 0.014, "DD-PBE0": 0.012, "r²SCAN": 0.017, "PBEsol": 0.01, "PBEsol on the mesh": 0.017}, "spin_in_its_sphere_in_HSE06": {"s": 0.001, "p": 0.005}, "isotropic_a_MHz": {"HSE06": 5.09, "DD-PBE0": 4.63, "r²SCAN": 11.0, "PBEsol": 3.01, "PBEsol on the mesh": 4.95}, "core's_part_of_a_in_HSE06_MHz": -0.94, "axial_b_MHz": {"HSE06": 1.96, "DD-PBE0": 1.66, "r²SCAN": 1.75, "PBEsol": 1.12, "PBEsol on the mesh": 1.72}, "principal_values_in_HSE06_MHz": [9.02, 3.54, 2.72], "axis_of_b_in_HSE06": "0.70 -0.70 -0.08", "notes_on_the_results": {"caution": ["Between the one k-point and the mesh, PBEsol differs by over a third in this shell's largest hyperfine coupling, so every method is rough there."]}}, {"nucleus": "⁷³Ge", "count": 1, "role": "the defect's own", "place_Å": "1.29 -1.29 0.51", "from_the_nearest_atom_with_the_most_spin_Å": 3.97, "neighbours": "4 Si at 2.41 to 2.47 Å", "spin_on_each_atom": {"HSE06": 0.003, "DD-PBE0": 0.003, "r²SCAN": 0.002, "PBEsol": 0.003, "PBEsol on the mesh": 0.004}, "spin_in_its_sphere_in_HSE06": {"p": -0.001, "d": 0.001}, "isotropic_a_MHz": {"HSE06": -0.01, "DD-PBE0": -0.13, "r²SCAN": -0.24, "PBEsol": 0.02, "PBEsol on the mesh": -0.56}, "axial_b_MHz": {"HSE06": 0.04, "DD-PBE0": 0.03, "r²SCAN": 0.04, "PBEsol": 0.02, "PBEsol on the mesh": 0.02}, "principal_values_in_HSE06_MHz": [0.08, -0.07, -0.04]}, {"nucleus": "²⁹Si", "count": 1, "role": "the one with the most spin in HSE06", "place_Å": "-1.47 1.48 1.23", "neighbours": "1 C at 1.76 Å and 2 Si at 2.28 Å", "spin_on_each_atom": {"HSE06": 0.392, "DD-PBE0": 0.345, "r²SCAN": 0.38, "PBEsol": 0.272, "PBEsol on the mesh": 0.303}, "spin_in_its_sphere_in_HSE06": {"s": 0.016, "p": 0.129, "d": 0.002}, "isotropic_a_MHz": {"HSE06": -125, "DD-PBE0": -101, "r²SCAN": -152, "PBEsol": -81.9, "PBEsol on the mesh": -96.8}, "axial_b_MHz": {"HSE06": -42.4, "DD-PBE0": -38.0, "r²SCAN": -42.0, "PBEsol": -30.2, "PBEsol on the mesh": -33.4}, "principal_values_in_HSE06_MHz": [-210, -82.8, -82.4], "axis_of_b_in_HSE06": "0.71 -0.71 -0.01"}, {"nucleus": "²⁹Si", "count": 1, "place_Å": "-5.26 5.26 -0.78", "from_the_nearest_atom_with_the_most_spin_Å": 5.72, "neighbours": "4 Si at 2.36 to 2.43 Å", "spin_on_each_atom": {"HSE06": 0.038, "DD-PBE0": 0.037, "r²SCAN": 0.041, "PBEsol": 0.034, "PBEsol on the mesh": 0.035}, "spin_in_its_sphere_in_HSE06": {"s": 0.008, "p": 0.012}, "isotropic_a_MHz": {"HSE06": -71.9, "DD-PBE0": -68.7, "r²SCAN": -73.8, "PBEsol": -64.3, "PBEsol on the mesh": -75.7}, "axial_b_MHz": {"HSE06": -3.73, "DD-PBE0": -3.53, "r²SCAN": -3.85, "PBEsol": -3.2, "PBEsol on the mesh": -3.16}, "principal_values_in_HSE06_MHz": [-79.4, -68.4, -68.0], "axis_of_b_in_HSE06": "0.58 -0.58 0.58"}, {"nucleus": "²⁹Si", "count": 1, "place_Å": "-0.07 0.08 -1.04", "from_the_nearest_atom_with_the_most_spin_Å": 3.02, "neighbours": "1 C at 1.80 Å, 2 Si at 2.32 Å and 1 Ge at 2.47 Å", "spin_on_each_atom": {"HSE06": 0.016, "DD-PBE0": 0.015, "r²SCAN": 0.016, "PBEsol": 0.015, "PBEsol on the mesh": 0.015}, "spin_in_its_sphere_in_HSE06": {"s": 0.007, "p": 0.004, "d": 0.001}, "isotropic_a_MHz": {"HSE06": -67.2, "DD-PBE0": -64.9, "r²SCAN": -67.4, "PBEsol": -60.7, "PBEsol on the mesh": -57.4}, "axial_b_MHz": {"HSE06": -1.27, "DD-PBE0": -1.12, "r²SCAN": -1.16, "PBEsol": -0.9, "PBEsol on the mesh": -1.2}, "principal_values_in_HSE06_MHz": [-69.7, -66.3, -65.5], "axis_of_b_in_HSE06": "-0.56 0.56 0.61"}, {"nucleus": "²⁹Si", "count": 1, "place_Å": "-3.81 3.81 0.52", "from_the_nearest_atom_with_the_most_spin_Å": 3.37, "neighbours": "4 Si at 2.37 to 2.44 Å", "spin_on_each_atom": {"HSE06": 0.039, "DD-PBE0": 0.037, "r²SCAN": 0.035, "PBEsol": 0.034, "PBEsol on the mesh": 0.039}, "spin_in_its_sphere_in_HSE06": {"s": 0.006, "p": -0.003, "d": 0.005}, "isotropic_a_MHz": {"HSE06": -56.4, "DD-PBE0": -52.9, "r²SCAN": -56.5, "PBEsol": -46.4, "PBEsol on the mesh": -48.8}, "axial_b_MHz": {"HSE06": 2.37, "DD-PBE0": 1.81, "r²SCAN": 2.73, "PBEsol": 1.05, "PBEsol on the mesh": 1.12}, "principal_values_in_HSE06_MHz": [-60.1, -57.5, -51.7], "axis_of_b_in_HSE06": "0.68 -0.68 0.30"}, {"nucleus": "²⁹Si", "count": 1, "place_Å": "-2.50 2.50 -1.07", "from_the_nearest_atom_with_the_most_spin_Å": 2.72, "neighbours": "1 C at 1.80 Å and 3 Si at 2.32 to 2.44 Å", "spin_on_each_atom": {"HSE06": 0.02, "DD-PBE0": 0.02, "r²SCAN": 0.016, "PBEsol": 0.02, "PBEsol on the mesh": 0.022}, "spin_in_its_sphere_in_HSE06": {"s": 0.005, "p": -0.002, "d": 0.005}, "isotropic_a_MHz": {"HSE06": -48.6, "DD-PBE0": -46.2, "r²SCAN": -44.9, "PBEsol": -43.1, "PBEsol on the mesh": -36.8}, "axial_b_MHz": {"HSE06": -0.79, "DD-PBE0": -0.6, "r²SCAN": -1.13, "PBEsol": -0.41, "PBEsol on the mesh": -0.13}, "principal_values_in_HSE06_MHz": [-50.2, -48.0, -47.7], "axis_of_b_in_HSE06": "0.69 -0.69 -0.20"}, {"nucleus": "²⁹Si", "count": 2, "place_Å": "-1.27 -1.51 3.39", "from_the_nearest_atom_with_the_most_spin_Å": 3.69, "neighbours": "4 Si at 2.32 to 2.36 Å", "spin_on_each_atom": {"HSE06": 0.027, "DD-PBE0": 0.026, "r²SCAN": 0.026, "PBEsol": 0.025, "PBEsol on the mesh": 0.026}, "spin_in_its_sphere_in_HSE06": {"s": 0.003, "p": 0.006, "d": 0.001}, "isotropic_a_MHz": {"HSE06": -22.3, "DD-PBE0": -18.5, "r²SCAN": -21.2, "PBEsol": -13.8, "PBEsol on the mesh": -18.3}, "axial_b_MHz": {"HSE06": -2.61, "DD-PBE0": -2.51, "r²SCAN": -2.69, "PBEsol": -2.29, "PBEsol on the mesh": -2.29}, "principal_values_in_HSE06_MHz": [-27.5, -20.2, -19.2], "axis_of_b_in_HSE06": "0.75 -0.33 0.57"}], "agreement_between_methods": {"about": "Each is against HSE06. The overlap is 1 − Σ|s − s′|/Σ(|s| + |s′|) over all atoms, and is 1 where their spins are the same. The counts and the mean are over the shells above that have a principal value of 5 MHz or more in HSE06, and the mean is of the changes' sizes, in the principal value whose axis lies nearest to that of HSE06's largest.", "DD-PBE0": {"overlap_of_the_atoms'_spins": 0.94, "shells_with_the_same_sign_of_a": "7 of 7", "same_strongest_shell": true, "mean_change_in_the_largest_principal_value_percent": 9}, "r²SCAN": {"overlap_of_the_atoms'_spins": 0.96, "shells_with_the_same_sign_of_a": "7 of 7", "same_strongest_shell": true, "mean_change_in_the_largest_principal_value_percent": 12}, "PBEsol": {"overlap_of_the_atoms'_spins": 0.85, "shells_with_the_same_sign_of_a": "7 of 7", "same_strongest_shell": true, "mean_change_in_the_largest_principal_value_percent": 23}}, "host_crystal": {"space_group": "Fd-3m", "primitive_cell_Å": ["0.0000 2.7221 -2.7221", "-2.7221 -2.7221 0.0000", "0.0000 2.7221 2.7221"], "supercell_matrix": [[-3, -6, -3], [-3, 0, 3], [-3, 0, -3]], "nearest_image_Å": 16.3}, "run_times": ["a rough start in PBEsol or PBEsol+U, an HSE06 relaxation, and the couplings in HSE06 and then in the three other methods, and in PBEsol on a mesh, in VASP (217 atoms): 8,013 s on 32 vCPUs (AMD EPYC)."]}